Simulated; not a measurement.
{"formula": "ScRh4Zn8", "space_group": "I4/mmm", "property": "electric field gradients and quadrupole couplings", "method": {"name": "r²SCAN", "program": "dft", "known_error": "In our tests on 74 crystals, 83 quadrupole couplings of various elements lay typically 10% from the measured ones, and within 25% four times in five, though small ones can be far off."}, "notes": ["The gradients are for atoms at rest. Vzz is the tensor's principal value of largest size. A coupling is the size of eQVzz/h, for the isotope's tabulated quadrupole moment Q (Stone, IAEA, INDC(NDS)-0833, 2021). A site's number counts its element's sites in the structure's order."], "caution": "Some of these results are doubtful; see the notes after them.", "structure": {"cell": {"a": 8.367, "c": 5.591}, "sites": [["Sc", "2a", 0, 0, 0], ["Rh", "8f", 0.25, 0.25, 0.25], ["Zn", "8i", 0.3304, 0, 0], ["Zn", "8j", 0.2761, 0.5, 0]], "relaxed_in": "r²SCAN", "starting_structure": "a guess, made by putting other elements into a known structure and scaling its cell"}, "values": {"sites": {"Sc": {"Vzz_1e21_V_per_m2": 2.73, "asymmetry": 0.0, "Vzz_axis": "along c", "isotope": "45Sc", "quadrupole_coupling_size_MHz": 14.5, "highest_NQR_line_MHz": 3.11}, "Rh": {"Vzz_1e21_V_per_m2": -10.7, "asymmetry": 0.15}, "Zn1": {"Vzz_1e21_V_per_m2": 8.43, "asymmetry": 0.98, "isotope": "67Zn", "quadrupole_coupling_size_MHz": 24.9, "highest_NQR_line_MHz": 6.6}, "Zn2": {"Vzz_1e21_V_per_m2": 8.39, "asymmetry": 0.99, "isotope": "67Zn", "quadrupole_coupling_size_MHz": 24.7, "highest_NQR_line_MHz": 6.56}}}, "ground_state": {"method": "r²SCAN", "program": "dft", "energy_above_hull_meV_per_atom": 89, "magnetic_order": "none"}, "notes_on_the_results": {"notes": ["At Rh, Zn1 and Zn2, a coarser mesh of k-points may change the gradient by up to a quarter, or by 0.04 × 10²¹ V/m² where it is small.", "Where the asymmetry is near 1, Vzz's sign and axis say little."]}, "run_times": {"this_property": ["r²SCAN single point with electric field gradients (13 atoms, 1,215 k-points): 18 s on 16 vCPUs (AMD EPYC).", "r²SCAN single point with electric field gradients (13 atoms, 500 k-points): 31 s on 4 vCPUs (AMD EPYC).", "Together these used 6.9 vCPU-minutes."]}}